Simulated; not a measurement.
{"material": "amorphous Ti₀.₇Nb₀.₃O₁.₈₄N₀.₂ on GaN", "family": "amorphous insulators on GaN and silicon carbide", "design": {"channel": "GaN", "host": "Ti", "guest": "Nb", "share": 0.3, "nitrogen": 0.1}, "what": "one cell of amorphous Ti₀.₇Nb₀.₃O₁.₈₄N₀.₂", "formula": "Nb10Ti23N6O62", "method": "Quenched from the melt with the learned potential PET-MAD, which also gave the vibrations, and relaxed with its cell in r²SCAN (our DFT code). The gap with vibrations is from one snapshot, so its difference from the gap at rest is noisy. A gap is at Γ. It passes over one filled level for every 20 anions, and up to as many empty ones that are spread over fewer than ten atoms. The optical permittivity is from r²SCAN in VASP.", "check_against_measurements": {"summary": "Barriers for holes were compared with 18 photoemission values from three groups, mostly of simple oxides on GaN. A change of insulator within one group's values was 0.63 eV off, against 1.03 eV for predicting no change, but among the metal oxides alone it was hardly better than predicting no change. Barriers for electrons failed the same check (1.6 eV off, no better than no change), and oxynitrides, the interface's own dipole and the other properties are unchecked.", "properties": {"barrier for holes": {"bar": "missed, with an error in a change of 0.63 eV, where 0.5 was allowed and predicting no change gives 1.03", "least_change_taken_as_resolved": "0.65 eV"}}, "failed": {"barrier for electrons": "an error in a change of 1.63 eV, against a bar of 0.50 and 1.60 for predicting no change"}}, "known_limit": "Against 12 measured cases on GaN and SiC, ten of this method's conduction edges were within about 0.8 eV, as often high as low. MgO's was about 3 eV too low, and that of an oxide of Al and Ti 1.5 eV too high. So a change in the barrier for electrons between insulators was no better than predicting none.", "caveats": ["By our own rule, a cell is partly crystallised if its cations' strongest Bragg peak is over half a perfect crystal's. Glassy ones have 0.15 to 0.4 of it, and some lie between.", "The hybrid's gaps of these glasses can miss those of real films by about 2 eV either way. Silica's is 9.9 eV against a measured 8.9 (Afanas'ev and Stesmans, 2000), and MgO's barriers on GaN are 2.3 eV for holes and 0.1 for electrons, against a measured 1.2 and 2.8 (Supardan and colleagues, 2019)."], "quench_ps": 13.8, "partly_crystallised": false, "density_g_cm3": 3.732, "optical_permittivity_zz": 5.138, "gap_ev": {"r2scan": 2.979, "hse06": 3.981, "dielectric_dependent_pbe0": 4.261, "dielectric_dependent_pbe0_with_vibrations": 3.893}, "cations": {"Nb": {"anions_around": 5.4, "median_bond_angstrom": 1.983}, "Ti": {"anions_around": 5.348, "median_bond_angstrom": 1.92}}, "largest_force_left_ev_angstrom": 0.07, "structure_from_learned_potential": {"lattice_angstrom": [[11.175, 0.0, 0.0], [0.0, 11.175, 0.0], [0.0, 0.0, 11.175]], "sites_fractional": [["O", 0.9307, 0.745, 0.5939], ["Nb", 0.1693, 0.963, 0.3567], ["Ti", 0.9565, 0.4588, 0.2201], ["Ti", 0.8922, 0.4652, 0.7265], ["O", 0.3714, 0.4922, 0.7168], ["O", 0.8393, 0.8411, 0.3619], ["O", 0.3782, 0.5581, 0.4982], ["Ti", 0.373, 0.7822, 0.1771], ["Nb", 0.2178, 0.8182, 0.8884], ["Ti", 0.0533, 0.0803, 0.6384], ["O", 0.7724, 0.4251, 0.2017], ["O", 0.8216, 0.8323, 0.9301], ["Ti", 0.8917, 0.6755, 0.9432], ["Ti", 0.0362, 0.3628, 0.5038], ["O", 0.7071, 0.3934, 0.4294], ["O", 0.6699, 0.8627, 0.7141], ["O", 0.486, 0.7942, 0.3185], ["O", 0.3589, 0.3467, 0.2252], ["Ti", 0.3682, 0.6545, 0.6599], ["N", 0.1936, 0.4317, 0.4836], ["Ti", 0.5792, 0.4717, 0.7172], ["Nb", 0.4542, 0.9542, 0.5033], ["O", 0.171, 0.5017, 0.8655], ["O", 0.2591, 0.751, 0.0526], ["O", 0.9933, 0.4861, 0.6044], ["O", 0.6322, 0.1721, 0.5405], ["O", 0.8626, 0.2989, 0.6209], ["O", 0.2361, 0.1165, 0.3239], ["O", 0.6224, 0.8966, 0.4849], ["Ti", 0.6062, 0.2115, 0.8906], ["N", 0.453, 0.7715, 0.5597], ["O", 0.6456, 0.6567, 0.4529], ["Ti", 0.6731, 0.842, 0.321], ["O", 0.0073, 0.3425, 0.1176], ["O", 0.4345, 0.178, 0.8932], ["O", 0.2044, 0.6637, 0.5983], ["O", 0.682, 0.2409, 0.0353], ["Ti", 0.4433, 0.0234, 0.0131], ["O", 0.0651, 0.7495, 0.9509], ["O", 0.7412, 0.6051, 0.9891], ["N", 0.0811, 0.5725, 0.2863], ["O", 0.4611, 0.0592, 0.3768], ["Ti", 0.9662, 0.7231, 0.3239], ["O", 0.3115, 0.2818, 0.7088], ["O", 0.0032, 0.7707, 0.1778], ["O", 0.1279, 0.8574, 0.7493], ["Nb", 0.7886, 0.1574, 0.6245], ["O", 0.9701, 0.3673, 0.3586], ["O", 0.4241, 0.0384, 0.654], ["Nb", 0.0784, 0.7909, 0.5909], ["O", 0.6986, 0.9834, 0.2618], ["N", 0.1097, 0.7635, 0.4137], ["Ti", 0.5742, 0.2925, 0.4586], ["O", 0.5257, 0.3968, 0.5818], ["O", 0.4081, 0.1224, 0.1367], ["O", 0.3233, 0.7234, 0.805], ["O", 0.6845, 0.7337, 0.1952], ["O", 0.325, 0.6286, 0.2881], ["O", 0.836, 0.1665, 0.2411], ["Ti", 0.0515, 0.4073, 0.9718], ["O", 0.1866, 0.2906, 0.9367], ["O", 0.598, 0.0295, 0.9466], ["O", 0.5847, 0.787, 0.9304], ["O", 0.6967, 0.1544, 0.7724], ["O", 0.1677, 0.0968, 0.7519], ["Ti", 0.7069, 0.526, 0.3437], ["Ti", 0.6155, 0.7564, 0.6006], ["Ti", 0.6217, 0.687, 0.0533], ["Ti", 0.3809, 0.1843, 0.2849], ["O", 0.9443, 0.3745, 0.8571], ["Nb", 0.3685, 0.4888, 0.1422], ["O", 0.2544, 0.8814, 0.242], ["O", 0.5423, 0.5254, 0.298], ["Nb", 0.2902, 0.3922, 0.8581], ["O", 0.292, 0.9254, 0.4804], ["Nb", 0.1974, 0.5992, 0.4095], ["O", 0.5773, 0.2484, 0.2864], ["O", 0.8565, 0.5929, 0.3239], ["Nb", 0.7171, 0.2655, 0.1944], ["O", 0.908, 0.0631, 0.7059], ["O", 0.7333, 0.4849, 0.6889], ["Ti", 0.1027, 0.6612, 0.0995], ["N", 0.9814, 0.557, 0.0498], ["O", 0.4628, 0.8876, 0.1018], ["O", 0.4006, 0.2786, 0.4495], ["O", 0.2149, 0.5194, 0.1038], ["O", 0.0151, 0.9951, 0.2964], ["O", 0.5487, 0.6371, 0.7066], ["Ti", 0.855, 0.0187, 0.3308], ["O", 0.5775, 0.3622, 0.8384], ["O", 0.8427, 0.079, 0.4769], ["O", 0.9079, 0.6114, 0.8019], ["Ti", 0.4794, 0.6458, 0.3959], ["Ti", 0.3389, 0.3864, 0.5636], ["Nb", 0.33, 0.1011, 0.7781], ["N", 0.3146, 0.9728, 0.9017], ["O", 0.4677, 0.6352, 0.1029], ["O", 0.4001, 0.429, 0.9858], ["O", 0.0769, 0.2104, 0.5519], ["O", 0.0752, 0.9608, 0.5293], ["Ti", 0.6857, 0.8945, 0.8726]]}, "structure_after_r2scan": {"lattice_angstrom": [[11.204, 0.172, 0.001], [0.172, 11.09, 0.077], [0.001, 0.077, 11.126]], "sites_fractional": [["O", 0.9348, 0.7427, 0.5907], ["Nb", 0.1707, 0.9735, 0.358], ["Ti", 0.9585, 0.4585, 0.2167], ["Ti", 0.884, 0.4562, 0.7276], ["O", 0.3787, 0.491, 0.7174], ["O", 0.8375, 0.8451, 0.358], ["O", 0.379, 0.5598, 0.4968], ["Ti", 0.3699, 0.7836, 0.1781], ["Nb", 0.2154, 0.8265, 0.8856], ["Ti", 0.0533, 0.0724, 0.647], ["O", 0.7757, 0.4272, 0.1987], ["O", 0.8199, 0.8392, 0.9218], ["Ti", 0.888, 0.6755, 0.9361], ["Ti", 0.0483, 0.3602, 0.4944], ["O", 0.7158, 0.3715, 0.4208], ["O", 0.6778, 0.8576, 0.7067], ["O", 0.4878, 0.7897, 0.315], ["O", 0.3648, 0.354, 0.227], ["Ti", 0.3703, 0.6573, 0.6597], ["N", 0.1996, 0.4323, 0.4888], ["Ti", 0.5793, 0.4684, 0.7158], ["Nb", 0.453, 0.9527, 0.5075], ["O", 0.1712, 0.5046, 0.8621], ["O", 0.255, 0.757, 0.0503], ["O", 0.9738, 0.4647, 0.5959], ["O", 0.6218, 0.1585, 0.5546], ["O", 0.8222, 0.2845, 0.6627], ["O", 0.2335, 0.1277, 0.3317], ["O", 0.6206, 0.89, 0.4817], ["Ti", 0.6078, 0.1949, 0.8985], ["N", 0.4558, 0.7689, 0.5565], ["O", 0.6498, 0.644, 0.4602], ["Ti", 0.6723, 0.8519, 0.3142], ["O", 0.0147, 0.344, 0.1143], ["O", 0.4358, 0.1771, 0.8953], ["O", 0.2045, 0.6632, 0.6005], ["O", 0.6767, 0.2446, 0.0405], ["Ti", 0.4372, 0.0255, 0.0199], ["O", 0.0624, 0.7538, 0.9427], ["O", 0.7394, 0.6131, 0.9827], ["N", 0.0819, 0.5696, 0.291], ["O", 0.459, 0.056, 0.3773], ["Ti", 0.9677, 0.7237, 0.3225], ["O", 0.3145, 0.2842, 0.7081], ["O", 0.0046, 0.7749, 0.1761], ["O", 0.1259, 0.8735, 0.7431], ["Nb", 0.778, 0.1366, 0.6387], ["O", 0.9753, 0.362, 0.3512], ["O", 0.4206, 0.0345, 0.659], ["Nb", 0.0796, 0.7915, 0.5901], ["O", 0.6963, 0.9985, 0.2662], ["N", 0.1106, 0.764, 0.4112], ["Ti", 0.5778, 0.2823, 0.4616], ["O", 0.5346, 0.4005, 0.5752], ["O", 0.3996, 0.1257, 0.1409], ["O", 0.3208, 0.7295, 0.8026], ["O", 0.6842, 0.7574, 0.1792], ["O", 0.3283, 0.6294, 0.2844], ["O", 0.8398, 0.1707, 0.24], ["Ti", 0.0549, 0.4067, 0.967], ["O", 0.1937, 0.2911, 0.9356], ["O", 0.5944, 0.0299, 0.972], ["O", 0.5826, 0.8029, 0.9182], ["O", 0.6926, 0.0976, 0.7903], ["O", 0.166, 0.1098, 0.7561], ["Ti", 0.714, 0.5179, 0.3497], ["Ti", 0.6205, 0.7491, 0.602], ["Ti", 0.618, 0.7022, 0.0435], ["Ti", 0.3816, 0.1888, 0.2892], ["O", 0.9473, 0.3667, 0.8579], ["Nb", 0.3711, 0.4948, 0.1378], ["O", 0.2549, 0.8887, 0.2418], ["O", 0.5554, 0.5268, 0.2967], ["Nb", 0.294, 0.3951, 0.8572], ["O", 0.2912, 0.926, 0.4822], ["Nb", 0.2001, 0.6027, 0.4068], ["O", 0.575, 0.2422, 0.2899], ["O", 0.8561, 0.5944, 0.3191], ["Nb", 0.7156, 0.2693, 0.1999], ["O", 0.9106, 0.0459, 0.7113], ["O", 0.73, 0.5012, 0.6874], ["Ti", 0.1007, 0.6685, 0.0896], ["N", 0.9824, 0.5612, 0.0459], ["O", 0.4627, 0.884, 0.1024], ["O", 0.4054, 0.2781, 0.4525], ["O", 0.2168, 0.5249, 0.1005], ["O", 0.0154, 0.9999, 0.2978], ["O", 0.543, 0.6378, 0.7112], ["Ti", 0.8546, 0.0227, 0.3346], ["O", 0.5904, 0.3409, 0.8221], ["O", 0.8384, 0.0804, 0.4814], ["O", 0.9096, 0.6053, 0.7976], ["Ti", 0.4856, 0.6443, 0.397], ["Ti", 0.3452, 0.3881, 0.565], ["Nb", 0.3279, 0.1057, 0.7802], ["N", 0.3104, 0.9761, 0.9044], ["O", 0.4704, 0.6387, 0.0984], ["O", 0.4058, 0.4332, 0.981], ["O", 0.0562, 0.2092, 0.5598], ["O", 0.0758, 0.964, 0.525], ["Ti", 0.6883, 0.9099, 0.863]]}, "run_times": ["r²SCAN and HSE06 on the channel's crystal in our DFT code (4 atoms): 11 s on 16 vCPUs (Intel Xeon).", "melt, quench and vibrations of the glass with PET-MAD, 6 runs (101 atoms): 1,855 to 2,249 s each on 4 vCPUs (AMD EPYC).", "r²SCAN relaxation of the glass in our DFT code, 6 runs (101 atoms): 320 to 1,122 s each on 16 vCPUs (Intel Xeon).", "levels of the glass in our DFT code, once with HSE06 and twice with dielectric-dependent PBE0, 6 runs (101 atoms): 328 to 439 s each on 16 vCPUs (Intel Xeon).", "melt and quench of the insulator on the channel with PET-MAD, 10 runs (289 atoms): 892 to 1,860 s each on 16 vCPUs (AMD EPYC, Intel Xeon).", "r²SCAN relaxation of the stack in our DFT code, 10 runs (379 atoms): 463 to 1,381 s each on 16 vCPUs (Intel Xeon)."]}